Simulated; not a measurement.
{"formula": "Rb2NaBiCl6", "space_group": "P2_1/c", "property": "refractive index and optical absorption", "method": {"name": "r²SCAN with spin–orbit coupling, by independent particles, with the shift that would give HSE06's gap without the coupling, and without excitons, local fields or phonons", "program": "dft", "known_error": "In our tests it missed 15 measured gaps of compounds of Tl, Pb or Bi by 0.4 eV on average, mostly too low, and eight refractive indices were 4% too high."}, "notes": ["Each transition is smeared by 0.1 eV, which limits how well an onset is placed.", "The remaining notes are on the crystal's structure and ground state.", "Without spin–orbit coupling, the gap in r²SCAN+rVV10 of a compound of Pb, Bi or Po can be far wider than the real one, as it is in PbTe and Bi₂Te₃.", "With spin–orbit coupling a gap in r²SCAN+rVV10 is usually too narrow, so it needn't be nearer the real one than the gap without."], "caution": "The crystal's structure or ground state is in some doubt; see the notes after the results.", "values": {"refractive_index_at_long_wavelengths": 1.81, "electronic_permittivity": 3.29, "refractive_index_at_589_nm": 1.88, "birefringence_at_long_wavelengths": 0.006, "birefringence_at_589_nm": 0.007, "abbe_number": 17, "onset_of_direct_absorption_at_1_per_μm_eV": 3.84, "onset_above_band_gap_eV": 0.02, "onset_of_direct_absorption_at_10_per_μm_eV": 3.94, "direct_absorption_at_589_nm_per_μm": 0, "efficiency_of_an_ideal_solar_cell_0.5_μm_thick_by_direct_absorption_percent": 0.2}, "structure": {"cell": {"a": 7.317, "b": 7.653, "c": 12.843, "beta": 124.32}, "sites": [["Rb", "4e", 0.2293, 0.0663, 0.7498], ["Na", "2a", 0, 0, 0], ["Bi", "2d", 0.5, 0, 0.5], ["Cl", "4e", 0.1574, 0.197, 0.4594], ["Cl", "4e", 0.2671, 0.7032, 0.4612], ["Cl", "4e", 0.3296, 0.0121, 0.2509]], "relaxed_in": "r²SCAN+rVV10", "starting_structure": "a calculated one from the Alexandria database"}, "ground_state": {"method": "r²SCAN+rVV10", "program": "dft", "energy_above_hull_meV_per_atom": 8, "magnetic_order": "none"}, "notes_on_the_results": {"notes": ["Every transition is moved up by 0.51 eV, which without the coupling would make the least direct gap 4.97 eV, as in HSE06. The coupling narrows r²SCAN's least direct gap by 1.14 eV, to 3.32 eV, which the shift makes 3.83 eV. It narrows r²SCAN's band gap by 1.01 eV, and the same change turns the 4.83 eV in HSE06 into 3.82 eV.", "The polarisations' onsets lie close together: their spread, from where one reaches 1 per μm to where all do, is 0.01 eV.", "Up to 11 eV, the mean ε₂, smoothed by 0.1 eV, has peaks of 4.1 at 4.1 eV, 4.0 at 5.9 eV, 3.2 at 7.2 eV and 4.0 at 9.9 eV.", "Without the coupling, by the same functional and shift, absorption would reach 1 per μm at 4.97 eV, which is 0.14 eV above its band gap of 4.83 eV; the index at 589 nm would be 1.83; the Abbe number would be 24.6; a film's efficiency would be 0.0%.", "The remaining notes are on the crystal's structure and ground state.", "Learned potentials relaxed some other structures of this formula and put them higher, and DFT didn't calculate them, so one may still be lower."]}, "run_times": {"this_property": ["r²SCAN single point (20 atoms, 24 k-points): 23 s on 4 vCPUs (Intel Xeon).", "r²SCAN single point (20 atoms, 72 k-points): 15 s on 16 vCPUs (Intel Xeon).", "r²SCAN single point with band energies, 3 runs (20 atoms, 24 k-points): from 11 s (bands at 21 k-points) to 15 s (bands at 54 k-points) on 16 vCPUs (Intel Xeon), summing to 39 s.", "HSE06 single point with band energies (20 atoms, 8 k-points, bands at 4 k-points): 25 s on 16 vCPUs (Intel Xeon).", "r²SCAN+SOC single point with band energies (20 atoms, 24 k-points, with a search for the band edges over many further k-points): 59 s on 16 vCPUs (Intel Xeon).", "r²SCAN+SOC single point with independent-particle optics (20 atoms, 40 k-points, 320-point k-mesh for the optics, 376 bands): 16 min on 16 vCPUs (Intel Xeon).", "r²SCAN single point with independent-particle optics (20 atoms, 40 k-points, 320-point k-mesh for the optics, 188 bands): 2.0 min on 16 vCPUs (Intel Xeon).", "r²SCAN single point with independent-particle optics (20 atoms, 36 k-points, 188 bands, k·p interpolation between the k-points): 2.4 min on 4 vCPUs (Intel Xeon).", "Together these used 5.6 vCPU-hours."]}}